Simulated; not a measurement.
{"formula": "Na2ReN3", "space_group": "Cmc2_1", "property": "orbital make-up of the electronic states", "method": {"name": "r²SCAN, with Löwdin's projections of the states", "program": "our DFT code", "known_error": "In our tests on 61 crystals, our DFT code and VASP agreed within 0.05 eV on a centre and 1 point on a share nine times in ten, but another choice of orbitals often changes a share by 10 to 60% of itself, and typically moves a centre by 0.1 eV, or by 0.3 for an early metal's d and 0.7 for a metal's p."}, "notes": ["Our DFT code projects the states on free atoms' orbitals, made orthogonal by Löwdin's method, and our own script averages over energy, so counts and shares are approximate.", "A shell's centre is the mean energy of the middle 80% of its filled states, over all its element's atoms, and its marks are the means around their 10% and 90% points. Its count includes its share of the bonds, so a formally empty shell has one too.", "What a shell has below the lowest energy that is counted, as in the 2s bands of N, O and F, is left out, so its count can be short.", "Energies are from the valence-band top, and states are counted down to −12 eV. A shell may have gaps between its marks, so its centre is a mean and needn't be a level. Weight in a distant band can pull a mark far out, and the centre too.", "The shares of the highest filled and the lowest empty state are means over any states that are degenerate with them. Those within 0.3 eV can differ, since a flatter band nearby can outweigh that state.", "The rest of the states lies in shells that aren't named, such as most elements' outer s, or in no orbital, as between the atoms. Most metals' empty p shells aren't projected on, so their neighbours' counts and shares take in part of that weight.", "These states are calculated without spin–orbit coupling, which would split Re 5d.", "The remaining notes are on the crystal's structure and ground state.", "The gap in r²SCAN is typically 20 to 30% too narrow, by our tests.", "With spin–orbit coupling a gap in r²SCAN is usually too narrow, so it needn't be nearer the real one than the gap without."], "values": {"filled_shells": {"Re 5d": {"electrons_per_atom": 4.3, "centre_eV": -4.24, "lower_mark_eV": -5.6, "upper_mark_eV": -2.8}, "N 2p": {"electrons_per_atom": 4.1, "centre_eV": -2.29, "lower_mark_eV": -5.0, "upper_mark_eV": -0.2}}, "shares_within_0.3_eV_of_the_valence_band_top_percent": {"N 2p": 96, "the rest": 3}, "shares_within_0.3_eV_of_the_conduction_band_bottom_percent": {"Re 5d": 54, "N 2p": 34, "the rest": 12}, "shares_of_the_highest_filled_state_percent": {"N 2p": 97, "the rest": 3}, "shares_of_the_lowest_empty_state_percent": {"Re 5d": 55, "N 2p": 35, "the rest": 10}}, "structure": {"cell": {"a": 10.823, "b": 6.408, "c": 5.517}, "sites": [["Na", "8b", 0.1639, 0.1622, 0], ["Re", "4a", 0, 0.3481, 0.4812], ["N", "4a", 0, 0.3941, 0.1427], ["N", "8b", 0.1316, 0.2027, 0.5554]], "relaxed_in": "r²SCAN", "starting_structure": "a calculated one from the Alexandria database"}, "ground_state": {"method": "r²SCAN", "program": "our DFT code", "energy_above_hull_meV_per_atom": 26, "magnetic_order": "none"}, "run_times": {"this_property": ["Our DFT code, r²SCAN single point with density of states (12 atoms, 5×5×5 k-mesh, 10×10×10 k-mesh for the density of states): 20 s on 16 vCPUs (AMD EPYC)."]}}